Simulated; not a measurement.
{"property": "binding energies and charge levels of a defect pair", "host": "monoclinic HfO₂", "formula": "HfO2", "space_group": "P2_1/c", "defect": "In on a site of Hf next to Nb on a site of Hf", "symbol": "In_Hf–Nb_Hf", "method": "The defects' values and the gaps are calculated by DFT, and not measured. The main ones are the hybrid HSE06's, with PBE0's and r²SCAN's beside them where those were obtained. The program is the DFT code, a plane-wave PAW code, at 420 eV, with one mean-value k-point in each supercell. In every functional the cell is held at r²SCAN's lattice, and the host's sites and the distances between them are r²SCAN's. At each charge r²SCAN relaxed many starts in the small cell (sites, bonds made or broken, spins and random moves), and the best of those in the main cell. HSE06 then relaxed the best few at the charges that might be stable, with further starts where a carrier might settle on one atom. PBE0, whose gap is wider, relaxed HSE06's lowest states again. Charged cells have Kumagai and Oba's correction (Phys. Rev. B 89, 195205), by our own code, with the static permittivity. Band edges are the perfect crystal's in the same functional, a hybrid's from a coarse mesh plus r²SCAN's change to a fine one, and they aren't shifted to the measured gap. As a check of the size, r²SCAN's lowest structures were relaxed again in the large cell. There is no spin–orbit coupling, dispersion term or vibrational energy. Each run's spin is collinear and fixed. Open shells with no net spin were tried only on dangling bonds in a covalent crystal, or where some moments had turned over by themselves. Holes on separate anions were mostly tried only with parallel spins, so their net spin is undecided.", "known_error": "Against 60 measured levels of pairs, most of them in Si and none a deep one in an oxide, this method's HSE06 missed by 0.09 eV on average and by at most 0.42, so close levels or spins may be in the wrong order, and 14 of the 60 came out metastable or at or beyond a band's edge. Against 18 measured binding energies HSE06 missed by 0.21 eV on average and by at most 0.74, nearly always binding too strongly. Other functionals' values weren't checked against measurements. Levels in wide-gap oxides and nitrides are probably less sure, since they move with the share of exact exchange. The large cell moved about 95% of r²SCAN's levels and bindings by 0.09 eV or less, though it tends to move a layered host's further. Searching 61 defects again, with three times the random moves, found a lower state in HSE06 for 5 of them, by 0.2 to 0.5 eV, and at 7 of 183 stable charges.", "definitions": "The two parts are nearest neighbours of their kinds of site, and an interstitial lies beside its partner or on an atom beside it. A binding energy is the separate parts' energy less the pair's, so it's positive where they attract. At a fixed charge the parts share it in the cheapest way that their counted states allow, which may leave a hole (h⁺) or an electron (e⁻) to the crystal. At a given Fermi level each has its own stable charge, and electrons come and go at that level. A neutral defect is the lowest of its neutral state and its charged ones with their carriers given to the crystal, at the band's edge or self-trapped. Each charge has the lowest sites, shape and spin that were found for it, so a level may join states on unlike sites. Levels are thermodynamic. Stable charges, structures and unlabelled values are HSE06's. A level at or just beyond an edge is of a localised state, and may lie inside the real gap, above all where HSE06's is too narrow. Another functional's values are for the same charges, from its own valence band, and may lie outside its own gap. They're left out where no such state was obtained in it, or its lowest isn't counted. A state isn't counted if a carrier has over 30% of its weight spread on the far half of the atoms, so shallow, hydrogen-like levels are missing, and such a donor or acceptor shows as charged across the gap. Nor is one in which the host breaks down at an extreme charge, by joining its anions with more holes than the parts bring or by further atoms leaving their sites, though most that have a milder charge's shape do count, as do most pairs with v_O at +2. Such states weren't searched in full. A state's energy is its cell's less the perfect cell's, with its electrons exchanged at the valence band's top and no reservoir for its atoms. Its nearest atoms are in Å from its middle. An atom's moment is the spin in its share of the cell, which can be a neighbour's dangling bond's. A small v is a vacancy.", "notes_with_values_in_HSE06_unless_they_name_another_method": ["Some of these results are doubtful; see the notes after them."], "band_gap_eV": {"HSE06": 5.69, "PBE0": 6.45, "r2SCAN": 4.59}, "binding_energies": {"at_fixed_charge": [{"reaction": "In_Hf(0) + Nb_Hf(+1) → In_Hf–Nb_Hf(+1)", "binding_eV": {"HSE06": 0.13, "PBE0": 0.14}}, {"reaction": "In_Hf(-1) + Nb_Hf(+1) → In_Hf–Nb_Hf(0)", "binding_eV": {"HSE06": 0.33, "PBE0": 0.33, "r2SCAN": 0.31, "r2SCAN_in_the_large_cell": 0.31}}, {"reaction": "In_Hf(-1) + Nb_Hf(0) → In_Hf–Nb_Hf(-1)", "binding_eV": {"HSE06": 0.08, "PBE0": 0.08, "r2SCAN": 0.08, "r2SCAN_in_the_large_cell": 0.08}}, {"reaction": "In_Hf(-1) + Nb_Hf(-1) → In_Hf–Nb_Hf(-2)", "binding_eV": {"HSE06": -0.22, "PBE0": -0.22, "r2SCAN": -0.2, "r2SCAN_in_the_large_cell": -0.21}}], "by_fermi_level_in_HSE06": [{"fermi_level": "the host's own trapped hole's", "reaction": "In_Hf(+1) + Nb_Hf(+1) + e⁻ → In_Hf–Nb_Hf(+1)", "doubt": "Undecided, since in HSE06 it would move by -0.8 eV with the rearranged states that aren't counted.", "binding_eV": {"HSE06": -0.11}}, {"fermi_level": "mid-gap", "reaction": "In_Hf(-1) + Nb_Hf(+1) → In_Hf–Nb_Hf(0)", "binding_eV": {"HSE06": 0.33}}, {"fermi_level": "the conduction band's bottom", "reaction": "In_Hf(-1) + Nb_Hf(-1) → In_Hf–Nb_Hf(-2)", "binding_eV": {"HSE06": -0.22}}], "between_neutral_defects_in_HSE06": {"binding_eV": {"HSE06": 3.51}, "with_their_carriers_in_the_crystal": []}, "further_apart_in_r2SCAN": {"charge": 0, "about": "Some pairings beyond nearest neighbours, on the nearest pair's kinds of site, each relaxed once at its spin, with no search. A negative energy means that it's bound more strongly.", "pairings": [{"sites_apart_Å": 4.54, "energy_above_the_nearest_pair_eV": {"r2SCAN": 0.15}}]}}, "stable_charges_in_HSE06": [1, 0, -1, -2], "charge_transition_levels": [{"transition": "(+1/0)", "above_valence_band_eV": {"HSE06": 0.38, "PBE0": 0.76}, "below_conduction_band_in_HSE06_eV": 5.31}, {"transition": "(0/-1)", "above_valence_band_eV": {"HSE06": 4.0, "PBE0": 4.38, "r2SCAN": 3.39, "r2SCAN_in_the_large_cell": 3.38}, "below_conduction_band_in_HSE06_eV": 1.69}, {"transition": "(-1/-2)", "above_valence_band_eV": {"HSE06": 4.81, "PBE0": 5.2, "r2SCAN": 4.04, "r2SCAN_in_the_large_cell": 4.05}, "below_conduction_band_in_HSE06_eV": 0.88}], "parts_alone": {"In_Hf": {"stable_charges_in_HSE06": [1, 0, -1], "charge_transition_levels": [{"transition": "(+1/0)", "above_valence_band_eV": {"HSE06": 0.35, "PBE0": 0.73}, "below_conduction_band_in_HSE06_eV": 5.34}, {"transition": "(0/-1)", "above_valence_band_eV": {"HSE06": 0.57, "PBE0": 0.95, "r2SCAN": 0.09, "r2SCAN_in_the_large_cell": 0.07}, "below_conduction_band_in_HSE06_eV": 5.11}]}, "Nb_Hf": {"stable_charges_in_HSE06": [1, 0, -1], "charge_transition_levels": [{"transition": "(+1/0)", "above_valence_band_eV": {"HSE06": 3.75, "PBE0": 4.13, "r2SCAN": 3.15, "r2SCAN_in_the_large_cell": 3.15}, "below_conduction_band_in_HSE06_eV": 1.94}, {"transition": "(0/-1)", "above_valence_band_eV": {"HSE06": 4.51, "PBE0": 4.9, "r2SCAN": 3.76, "r2SCAN_in_the_large_cell": 3.76}, "below_conduction_band_in_HSE06_eV": 1.17}]}}, "states": [{"method": "HSE06", "charge": 1, "stable_for_fermi_levels_eV": [0.0, 0.38], "net_spin_μB": 1, "structure": "One Nb lies on a 7-fold site of Hf, with 7 O at 1.87 to 2.26 Å. One In lies on a 7-fold site of Hf, with 7 O at 2.08 to 2.33 Å. Those two atoms are 3.44 Å apart. Its largest moments, in μB, are 0.84 on O.", "energy_eV": {"HSE06": 21295.449}, "of_which_Kumagai_Oba_correction_eV": -0.087, "nearest_atoms": ["Nb -0.17 1.12 1.29", "In 0.17 -1.12 -1.29", "O 0.98 -0.22 0.66", "O 1.42 2.24 1.59", "O -0.80 2.56 -0.04", "O 0.51 0.54 3.16", "O -1.70 0.08 2.23", "O 2.02 -2.04 -1.00", "O -0.47 -2.51 -2.77", "O -1.33 0.14 -0.28", "O -0.90 -2.60 -0.08", "O 1.47 0.50 -2.02", "O -1.26 2.69 2.50", "O -0.89 0.08 -2.99"], "next_state_found": {"method": "HSE06", "higher_by_eV": {"HSE06": 0.12}, "net_spin_μB": 1, "structure": "One Nb lies on a 7-fold site of Hf, with 7 O at 1.88 to 2.25 Å. One In lies on a 7-fold site of Hf, with 7 O at 2.10 to 2.32 Å. Those two atoms are 3.40 Å apart. Its largest moments, in μB, are 0.80 on O."}}, {"method": "HSE06", "charge": 0, "stable_for_fermi_levels_eV": [0.38, 4.0], "net_spin_μB": 0, "structure": "One Nb lies on a 7-fold site of Hf, with 7 O at 1.87 to 2.27 Å. One In lies on a 7-fold site of Hf, with 7 O at 2.08 to 2.35 Å. Those two atoms are 3.43 Å apart.", "energy_eV": {"HSE06": 21295.826}, "of_which_Kumagai_Oba_correction_eV": 0, "nearest_atoms": ["Nb -0.21 1.09 1.31", "In 0.21 -1.09 -1.31", "O 0.93 -0.27 0.73", "O 1.39 2.20 1.60", "O -0.83 2.53 -0.02", "O 0.47 0.52 3.19", "O -1.74 0.05 2.26", "O 1.97 -2.13 -0.94", "O 1.37 0.52 -2.02", "O -0.50 -2.53 -2.74", "O -1.36 0.11 -0.25", "O -1.30 2.66 2.53", "O -0.92 -2.62 -0.07", "O -1.00 0.06 -2.98"], "next_state_found": {"method": "HSE06", "higher_by_eV": {"HSE06": 0.06}, "net_spin_μB": 0, "structure": "One In lies on a 7-fold site of Hf, with 7 O at 2.08 to 2.46 Å. One Nb lies on a 7-fold site of Hf, with 7 O at 1.93 to 2.25 Å. Those two atoms are 3.59 Å apart."}}, {"method": "HSE06", "charge": -1, "stable_for_fermi_levels_eV": [4.0, 4.81], "net_spin_μB": 1, "structure": "One In lies on a 7-fold site of Hf, with 7 O at 2.11 to 2.38 Å. One Nb lies on a 7-fold site of Hf, with 7 O at 1.94 to 2.27 Å. Those two atoms are 3.84 Å apart. Its largest moments, in μB, are 0.76 on Nb.", "energy_eV": {"HSE06": 21299.826}, "of_which_Kumagai_Oba_correction_eV": 0.26, "nearest_atoms": ["In -1.43 1.26 0.23", "Nb 1.43 -1.26 -0.23", "O 0.38 0.19 0.52", "O -0.23 -2.41 -0.51", "O 0.71 -0.64 -2.09", "O -0.29 2.86 -0.53", "O 2.99 -0.17 -1.20", "O 2.05 -2.76 1.19", "O -2.13 -0.19 -1.22", "O -0.69 1.97 2.18", "O -3.07 2.44 1.23", "O 2.61 -0.24 1.42", "O 2.52 -2.84 -1.43", "O -2.59 -0.29 1.44", "O -2.65 2.39 -1.48"], "next_state_found": {"method": "HSE06", "higher_by_eV": {"HSE06": 0.02}, "net_spin_μB": 1, "structure": "One Nb lies on a 7-fold site of Hf, with 7 O at 1.96 to 2.27 Å. One In lies on a 7-fold site of Hf, with 7 O at 2.10 to 2.37 Å. Those two atoms are 3.43 Å apart. Its largest moments, in μB, are 0.75 on Nb."}}, {"method": "HSE06", "charge": -2, "stable_for_fermi_levels_eV": [4.81, 5.69], "net_spin_μB": 2, "structure": "One Nb lies on a 7-fold site of Hf, with 7 O at 2.11 to 2.26 Å. One In lies on a 7-fold site of Hf, with 7 O at 2.11 to 2.33 Å. Those two atoms are 3.56 Å apart. Its largest moments, in μB, are 1.46 on Nb.", "energy_eV": {"HSE06": 21304.633}, "of_which_Kumagai_Oba_correction_eV": 0.715, "nearest_atoms": ["Nb -0.88 -0.19 -1.54", "In 0.88 0.19 1.54", "O 2.66 -0.88 1.85", "O -2.66 0.91 -1.80", "O 2.07 1.77 0.79", "O -2.14 -1.72 -0.76", "O -1.67 -0.88 -3.40", "O 0.22 -1.28 0.09", "O -0.32 1.36 -0.10", "O 1.63 0.90 3.50", "O 0.74 -1.34 -2.56", "O 0.20 1.39 -2.73", "O -0.76 1.37 2.58", "O -0.27 -1.36 2.76"], "next_state_found": {"method": "HSE06", "higher_by_eV": {"HSE06": 0.08}, "net_spin_μB": 2, "structure": "One In lies on a 7-fold site of Hf, with 7 O at 2.06 to 2.40 Å. One Nb lies on a 7-fold site of Hf, with 7 O at 2.08 to 2.29 Å. Those two atoms are 3.91 Å apart. Its largest moments, in μB, are 1.46 on Nb."}}, {"method": "HSE06", "charge": -3, "stable_for_fermi_levels_eV": null, "net_spin_μB": 1, "structure": "One Nb lies on a 7-fold site of Hf, with 7 O at 2.10 to 2.28 Å. One In lies on a 7-fold site of Hf, with 7 O at 2.11 to 2.32 Å. Those two atoms are 3.60 Å apart. Its largest moments, in μB, are 0.99 on Nb.", "energy_eV": {"HSE06": 21310.703}, "of_which_Kumagai_Oba_correction_eV": 1.311}, {"method": "HSE06", "charge": -4, "stable_for_fermi_levels_eV": null, "net_spin_μB": 0, "structure": "One In lies on a 7-fold site of Hf, with 7 O at 2.10 to 2.39 Å. One Nb lies 0.44 Å from a 7-fold site of Hf, with 7 O at 2.04 to 2.52 Å and 1 Hf at 2.79 Å. Those two atoms are 4.34 Å apart.", "energy_eV": {"HSE06": 21316.835}, "of_which_Kumagai_Oba_correction_eV": 2.054}, {"method": "HSE06", "charge": -6, "stable_for_fermi_levels_eV": null, "net_spin_μB": 2, "structure": "One In lies on a 7-fold site of Hf, with 6 O at 2.18 to 2.65 Å. One Nb lies 0.47 Å from a 7-fold site of Hf, with 6 O at 2.11 to 2.25 Å. Those two atoms are 4.16 Å apart. Its largest moments, in μB, are 1.38 on Nb and 0.10 on O.", "energy_eV": {"HSE06": 21329.079}, "of_which_Kumagai_Oba_correction_eV": 3.941}], "search": {"charges_tried": [-6, -5, -4, -3, -2, -1, 0, 1, 2, 3], "r2SCAN_relaxations_in_the_small_cell": 555, "r2SCAN_relaxations_in_the_main_cell": 52, "HSE06_relaxations": 28}, "host_crystal": {"lattice": "relaxed in r²SCAN", "primitive_cell_Å": ["5.1140 0.0000 -0.0063", "0.0000 5.1815 0.0000", "-0.8642 0.0000 5.2243"], "atoms_Å": ["Hf 0.8923 0.2168 1.5230", "Hf 3.3574 4.9648 3.6950", "Hf 3.7896 2.8075 1.0828", "Hf 0.4602 2.3740 4.1351", "O -0.1845 3.8465 2.7241", "O 4.4343 1.3350 2.4938", "O 4.0022 1.2557 5.1060", "O 0.2476 3.9258 0.1120", "O 1.6318 0.8613 3.4243", "O 2.6180 4.3202 1.7937", "O 2.1859 3.4521 4.4058", "O 2.0639 1.7294 0.8121"], "static_permittivity_in_r2SCAN_xx_yy_zz": [19.8, 18.3, 15.0], "supercells": {"small": {"atoms": 96, "nearest_image_Å": 10.6}, "main": {"atoms": 144, "nearest_image_Å": 12.4, "matrix": [[-1, 2, -1], [1, 2, 1], [2, -1, -1]], "k_point": [0.23, -0.23, -0.208]}, "large": {"atoms": 288, "nearest_image_Å": 15.9}}}, "notes_on_the_results": {"notes_with_values_in_HSE06_unless_they_name_another_method": ["In_Hf(+1) has a state in which atoms of the host have joined or left their sites to take the further holes, which isn't counted. It would lie under the less positive charges for a Fermi level below 0.79 eV. The state that is given lies 0.66 eV above it.", "In_Hf(+2) has a state in which atoms of the host have joined or left their sites to take the further holes, which isn't counted. It would lie under the less positive charges for a Fermi level below 0.59 eV.", "In HSE06 the host traps a hole by itself, 0.10 eV from the band's edge, so a further one that a defect holds no more than 0.05 eV deeper isn't counted."]}, "run_times": ["search of many r²SCAN relaxations, four at a time, in the small cell, 13 runs (96 atoms): 1,477 to 6,167 s each on 16 vCPUs (AMD EPYC).", "r²SCAN relaxation, in the main cell, 54 runs: 75 to 766 s each on 8 vCPUs (AMD EPYC, Intel Xeon).", "HSE06 band edges, in the primitive cell (12 atoms): 17 s on 32 vCPUs (AMD EPYC).", "r²SCAN band edges, in the primitive cell, 2 runs (12 atoms): 8 to 42 s each on 32 vCPUs (AMD EPYC).", "HSE06 relaxation, in the main cell, 29 runs: 7 to 43 s each on one H100.", "r²SCAN relaxation, in the large cell: 94 s on 32 vCPUs (AMD EPYC).", "r²SCAN relaxation, in the large cell, 3 runs: 8 to 12 s each on one H100.", "PBE0 relaxation, in the main cell, 6 runs: 6 to 13 s each on one H100.", "PBE0 band edges, in the primitive cell (12 atoms): 15 s on 32 vCPUs (AMD EPYC)."]}